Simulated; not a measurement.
{"formula": "RaAc2MnS5", "space_group": "I4/mcm", "property": "band gap", "method": {"name": "HSE06, without phonons or spin–orbit coupling, but for the values that name the coupling", "program": "dft", "known_error": "In our tests on eight chalcogenides of divalent manganese, HSE06 missed the measured gap by 0.3 eV on average, and was about 1 eV too narrow in the one oxide."}, "notes": ["Excitations within a partly filled d shell can absorb light far below this gap.", "That is with the moments along c, and is only an estimate, since a magnet's band edges may be other states in the two methods.", "Coordinates of k are in the reciprocal axes of the conventional cell.", "The remaining notes are on the crystal's structure and ground state.", "Nearly all the compounds of Ra from which the hull is built are copies of like elements' compounds, so a missing competing phase is likelier than usual.", "r²SCAN+rVV10 can choose the wrong magnetic order, or give one to a crystal that really has none."], "values": {"band_gap_eV": 2.64, "gap_type": "indirect", "valence_top_at": "Γ", "conduction_bottom_at": "zone-boundary point k = (0, 0, 1)", "least_direct_gap_eV": 2.87, "least_direct_gap_at": "zone-boundary point k = (0, 0, 1)", "band_gap_with_spin_orbit_eV": 2.6}, "structure": {"cell": {"a": 8.242, "c": 13.944}, "sites": [["Ra", "4a", 0, 0, 0.25], ["Mn", "4b", 0, 0.5, 0.25], ["Ac", "8h", 0.1625, 0.6625, 0], ["S", "4c", 0, 0, 0], ["S", "16l", 0.1494, 0.6494, 0.3627]], "relaxed_in": "r²SCAN+rVV10", "starting_structure": "a guess, made by putting other elements into another crystal's structure, with its cell estimated from like compounds, by learned potentials and a fit to DFT's volumes"}, "ground_state": {"method": "r²SCAN+rVV10", "program": "dft", "energy_above_hull_meV_per_atom": 0, "band_gap_eV": 1.92, "band_gap_with_spin_orbit_eV": 1.88, "magnetic_order": "antiferromagnetic"}, "notes_on_the_results": {"notes": ["The gap with spin–orbit coupling is HSE06's, less the 0.04 eV that the coupling takes from the gap in r²SCAN+rVV10 on this structure."]}, "run_times": {"this_property": ["HSE06 single point with band energies (18 atoms, 2×2×2 k-mesh, bands at 2 k-points, spin-polarised): 66 s on 32 vCPUs (Intel Xeon)."]}}